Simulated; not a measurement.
{"property": "how strain changes a point defect's energies", "host": "fluorite-type CoSi2", "formula": "CoSi2", "defect": "Si on a site of Co", "symbol": "Si_Co", "method": "Plane-wave PAW DFT, in a supercell of 96 sites with 6×6×6 k-points, Methfessel–Paxton smearing of 0.2 eV and the defect's own symmetry, at 0 K and without vibrations, dispersion or spin–orbit coupling. It started on that site and was rattled and relaxed, and no other site was searched. PBEsol relaxed the atoms to 0.005 eV/Å without strain, and to 0.01 at each strain of the series. r²SCAN and RPBE each moved the atoms again, without strain. Each method has its own lattice and elastic constants, and its cutoff's middle is 390 eV in PBEsol, 570 eV in r²SCAN and 390 eV in RPBE. Each relaxed cell was searched for lower electronic states of that symmetry. A strained one starts from the unstrained structure and magnetic order, so another form may come lower under strain. Dipoles come from the stress less the perfect supercell's, averaged over the defect's own symmetry.", "known_error": "On about 4×4×4 k-points the main method (PBEsol, or RPBE in Fe, Co and Ni) missed 63 measured volumes of solutes and vacancies in elemental metals by just over 25% of their mean size on average, with every clear sign right, which narrowly fails a mark that was set beforehand. It was worst in iron and for both vacancies that were checked, whose contractions came out about twice the measured ones. No compound was checked. The series' departures from straight lines depend on the k-mesh, and are unsure.", "definitions": "Strain and stress are positive in tension. The conventional cell's a lies along x and its b in the plane of x and y, and tensors are listed as xx, yy, zz, yz, xz and xy. The elastic dipole is minus the formation energy's slope in the strain, with the atoms' chemical potentials fixed. The relaxation volume is that energy's slope in the pressure, where 1 Å³ is 6.24 meV/GPa. It's the crystal's change of volume at a fixed number of sites. An atom's listed neighbours are only its nearest, and may leave out bonds that are over about a tenth longer. Under biaxial strain the crystal is a film on the named plane with a free face, and under uniaxial stress a bar along the named direction with free sides, both by linear elasticity.", "notes": [], "host_crystal": {"space_group": "Fm-3m", "a_b_c_Å": {"PBEsol": [5.312, 5.312, 5.312], "r²SCAN": [5.315, 5.315, 5.315], "RPBE": [5.391, 5.391, 5.391]}, "volume_per_atom_Å3": {"PBEsol": 12.49, "r²SCAN": 12.51, "RPBE": 13.05}, "bulk_modulus_GPa": {"PBEsol": 194, "r²SCAN": 197, "RPBE": 171}, "elastic_constants_in_PBEsol_GPa": {"C11": 263, "C12": 160, "C44": 96}}, "structure_in_PBEsol": {"point_group_within_0.04_Å": "m-3m", "in_words": "One Si has 8 Si at 2.44 Å, and lies on a site of Co, which in the perfect crystal has 8 neighbours at a mean 2.30 Å.", "nearest_atoms_Å": ["Si 0.00 0.00 0.00", "Si 1.41 1.41 1.41", "Si -1.41 -1.41 -1.41", "Si 1.41 1.41 -1.41", "Si 1.41 -1.41 1.41", "Si -1.41 1.41 -1.41", "Si 1.41 -1.41 -1.41", "Si -1.41 -1.41 1.41", "Si -1.41 1.41 1.41"]}, "Bader_charges_and_volumes_in_PBEsol": "Si -0.68 e and 15.8 Å³; the perfect host's Co -1.17 e and 13.5 Å³; the perfect host's Si +0.58 e and 12.0 Å³", "elastic_dipole_eV": {"PBEsol": [9.2, 9.2, 9.2, 0.0, 0.0, 0.0], "r²SCAN": [9.0, 9.0, 9.0, 0.0, 0.0, 0.0], "RPBE": [8.2, 8.2, 8.2, 0.0, 0.0, 0.0]}, "relaxation_volume_Å3": {"PBEsol": 7.6, "r²SCAN": 7.3, "RPBE": 7.7}, "slopes_of_the_formation_energy": {"meV_per_%_of_biaxial_strain": {"(0 0 1)": {"PBEsol": -72, "r²SCAN": -72, "RPBE": -62}}, "meV_per_%_of_strain_under_uniaxial_stress": {"[1 0 0]": {"PBEsol": -22, "r²SCAN": -22, "RPBE": -19}}}, "agreement_of_the_methods": "Each of the defect's volumes and slopes has 3 methods. Of the 3 that aren't close to zero, they agree on every sign, and their range is a median 15% of the largest size.", "series_in_PBEsol": {"hydrostatic_pressure": {"volume_change_%": [-1.5, 0.0, 1.5], "pressure_GPa": [3.02, 0.0, -2.81], "defect": {"change_in_formation_energy_meV": [140, 0, -138], "mean_distance_from_Si_to_its_8_nearest_Si_Å": [2.429, 2.445, 2.462]}}, "biaxial_strain_on_(0 0 1)": {"strain_%": [-2.0, -1.0, 0.0, 1.0, 2.0], "stress_GPa": [-4.57, -2.27, 0.0, 2.28, 4.63], "volume_change_per_unit_strain": 0.78, "defect": {"change_in_formation_energy_meV": [156, 74, 0, -73, -148], "mean_distance_from_Si_to_its_8_nearest_Si_Å": [2.429, 2.437, 2.445, 2.454, 2.464]}}, "uniaxial_stress_along_[1 0 0]": {"strain_%": [-1.0, 0.0, 1.0], "stress_GPa": [-1.47, 0.0, 1.36], "volume_change_per_unit_strain": 0.24, "defect": {"change_in_formation_energy_meV": [22, 0, -22], "mean_distance_from_Si_to_its_8_nearest_Si_Å": [2.443, 2.445, 2.448]}}}, "run_times": ["PBEsol relaxation, in the DFT code (96 atoms): 19 s on 16 vCPUs (AMD EPYC).", "PBEsol relaxation and search for lower states of the perfect supercell, in the DFT code (96 atoms): 55 s on 16 vCPUs (AMD EPYC).", "PBEsol relaxation and search for lower states, in the DFT code (96 atoms): 114 s on 16 vCPUs (AMD EPYC).", "PBEsol relaxations and searches for lower states under strain of the perfect supercell, in the DFT code, 3 runs (96 atoms): 101 to 382 s each on 16 vCPUs (AMD EPYC).", "PBEsol relaxations and searches for lower states under strain, in the DFT code, 3 runs (96 atoms): 223 to 792 s each on 16 vCPUs (AMD EPYC).", "r²SCAN relaxation and search for lower states of the perfect supercell, in the DFT code (96 atoms): 144 s on 16 vCPUs (AMD EPYC).", "r²SCAN relaxation and search for lower states, in the DFT code (96 atoms): 301 s on 16 vCPUs (AMD EPYC).", "RPBE relaxation and search for lower states of the perfect supercell, in the DFT code (96 atoms): 84 s on 16 vCPUs (AMD EPYC).", "RPBE relaxation and search for lower states, in the DFT code (96 atoms): 136 s on 16 vCPUs (AMD EPYC)."]}